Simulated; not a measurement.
{"formula": "TlYSiS4", "space_group": "P2_12_12_1", "property": "electric field gradients and quadrupole couplings", "method": {"name": "r²SCAN+rVV10", "program": "dft", "known_error": "In our tests on 74 crystals, 83 quadrupole couplings of various elements lay typically 10% from the measured ones, and within 25% four times in five, though small ones can be far off."}, "notes": ["The gradients are for atoms at rest. Vzz is the tensor's principal value of largest size. A coupling is the size of eQVzz/h, for the isotope's tabulated quadrupole moment Q (Stone, IAEA, INDC(NDS)-0833, 2021). A site's number counts its element's sites in the structure's order.", "Spin–orbit coupling is left out, which can move the gradients at and beside Tl. In our tests it moved some heavy elements' by next to nothing, and Bi's in Bi₂Se₃ by over half.", "We haven't compared a gradient at Tl with measurement, so the known error doesn't cover it.", "The remaining notes are on the crystal's structure and ground state.", "The gap in r²SCAN+rVV10 is typically 20 to 30% too narrow, by our tests.", "With spin–orbit coupling a gap in r²SCAN+rVV10 is usually too narrow, so it needn't be nearer the real one than the gap without."], "caution": "Some of these results are doubtful; see the notes after them.", "structure": {"cell": {"a": 6.33, "b": 6.549, "c": 16.398}, "sites": [["Tl", "4a", 0.0364, -0.0023, 0.0344], ["Y", "4a", 0.2095, 0.9812, 0.7751], ["Si", "4a", 0.2103, 0.4828, 0.1609], ["S", "4a", 0.053, 0.982, 0.4167], ["S", "4a", 0.0673, 0.7531, 0.6388], ["S", "4a", 0.1042, 0.2491, 0.6476], ["S", "4a", 0.11, 0.4314, 0.2832]], "relaxed_in": "r²SCAN+rVV10", "starting_structure": "a guess, made by putting other elements into another crystal's structure, and relaxing or resizing it with learned potentials"}, "values": {"sites": {"Tl": {"Vzz_1e21_V_per_m2": 7.54, "asymmetry": 0.23}, "Y": {"Vzz_1e21_V_per_m2": -3.57, "asymmetry": 0.97}, "Si": {"Vzz_1e21_V_per_m2": -1.12, "asymmetry": 0.61}, "S1": {"Vzz_1e21_V_per_m2": 9.64, "asymmetry": 0.2, "Vzz_axis": "towards a neighbouring Si", "isotope": "33S", "quadrupole_coupling_size_MHz": 16.2, "highest_NQR_line_MHz": 8.14}, "S2": {"Vzz_1e21_V_per_m2": 7.54, "asymmetry": 0.18, "Vzz_axis": "towards a neighbouring Si", "isotope": "33S", "quadrupole_coupling_size_MHz": 12.6, "highest_NQR_line_MHz": 6.36}, "S3": {"Vzz_1e21_V_per_m2": 8.2, "asymmetry": 0.06, "Vzz_axis": "towards a neighbouring Si", "isotope": "33S", "quadrupole_coupling_size_MHz": 13.8, "highest_NQR_line_MHz": 6.89}, "S4": {"Vzz_1e21_V_per_m2": 8.91, "asymmetry": 0.36, "Vzz_axis": "towards a neighbouring Si", "isotope": "33S", "quadrupole_coupling_size_MHz": 15.0, "highest_NQR_line_MHz": 7.64}}}, "ground_state": {"method": "r²SCAN+rVV10", "program": "dft", "energy_above_hull_meV_per_atom": 0, "magnetic_order": "none"}, "notes_on_the_results": {"notes": ["By Löwdin's projections, S1's p orbital along the axis of Vzz holds 1.36 electrons, and the two across it 1.67 each on average; S3's p orbital along the axis of Vzz holds 1.38 electrons, and the two across it 1.65 each on average; S4's p orbital along the axis of Vzz holds 1.38 electrons, and the two across it 1.67 each on average. These counts move charge from anions to cations, so they compare only between sites with like neighbours, and to about 0.03 electron. In our tests such counts followed large changes of a gradient, but not always those of about 10%.", "Where the asymmetry is near 1, Vzz's sign and axis say little."]}, "run_times": {"this_property": ["r²SCAN+rVV10 single point with electric field gradients (28 atoms, 60 k-points): 27 s on 16 vCPUs (Intel Xeon).", "r²SCAN+rVV10 single point (28 atoms, 60 k-points): 42 s on 16 vCPUs (Intel Xeon).", "Together these used 18 vCPU-minutes."]}}